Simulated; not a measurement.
{"formula": "CsUV3O11", "space_group": "P2_1/c", "property": "Bader charges", "method": {"name": "r²SCAN+rVV10, with Bader's analysis of the density", "program": "our DFT code", "known_error": "In our tests on over 100 crystals, our DFT code's and VASP's mean charges of an element differed by 0.01 e in the median, and by about 0.3 e at most, in perchlorates, where our DFT code's match a calculation with all the electrons."}, "notes": ["Sites are numbered by element in the order of the structure's list, and are given only where an element's atoms differ by 0.05 e or more.", "A Bader charge is not an oxidation state: in a salt it's usually smaller, and in an alloy it also counts how the atoms share the space.", "Our own script averages the atoms' charges, and gives any maximum of the density on a bond between two like atoms of a non-metal or metalloid to those atoms.", "The values leave out spin–orbit coupling.", "The remaining notes are on the crystal's structure and ground state.", "Where empty 5f levels set the gap, that in r²SCAN+rVV10 can be far narrower than a hybrid functional's, and we haven't tested it against measurement.", "With spin–orbit coupling a gap in r²SCAN+rVV10 is usually too narrow, so it needn't be nearer the real one than the gap without."], "caution": "The crystal's structure or ground state is in some doubt; see the notes after the results.", "structure": {"cell": {"a": 12.035, "b": 6.799, "c": 11.868, "beta": 108.23}, "sites": [["Cs", "4e", 0.0562, 0.2348, 0.3781], ["U", "4e", 0.3198, 0.5013, 0.193], ["V", "4e", 0.2716, 0.7494, 0.9276], ["V", "4e", 0.274, 0.0042, 0.1786], ["V", "4e", 0.3646, 0.249, 0.9569], ["O", "4e", 0.1312, 0.7448, 0.8822], ["O", "4e", 0.134, 0.0199, 0.1351], ["O", "4e", 0.1625, 0.0092, 0.6418], ["O", "4e", 0.3074, 0.6913, 0.5867], ["O", "4e", 0.3088, 0.6918, 0.7914], ["O", "4e", 0.3075, 0.0049, 0.8969], ["O", "4e", 0.3119, 0.0041, 0.4826], ["O", "4e", 0.3175, 0.1909, 0.0879], ["O", "4e", 0.3201, 0.1905, 0.2971], ["O", "4e", 0.475, 0.5033, 0.2429], ["O", "4e", 0.5031, 0.2451, 0.0014]], "relaxed_in": "r²SCAN+rVV10", "starting_structure": "a measured one from the Crystallography Open Database"}, "values": {"mean_charges_e": {"Cs": 0.92, "U": 3.04, "V": 2.33, "O": -0.99}, "charges_of_unlike_sites_e": {"O1": -0.84, "O2": -0.85, "O3": -0.97, "O4": -1.09, "O5": -1.09, "O6": -1.11, "O7": -1.11, "O8": -1.11, "O9": -1.1, "O10": -0.89, "O11": -0.78}, "mean_basin_volumes_Å3": {"Cs": 36.0, "U": 14.1, "V": 6.7, "O": 14.6}}, "ground_state": {"method": "r²SCAN+rVV10", "program": "our DFT code", "energy_above_hull_meV_per_atom": 0, "magnetic_order": "none"}, "notes_on_the_results": {"notes": ["The remaining notes are on the crystal's structure and ground state.", "The ground state's band edges weren't searched for again with spin–orbit coupling, so its gap with that may be too wide."]}, "run_times": {"this_property": ["Our DFT code, r²SCAN+rVV10 single point with Bader charges (64 atoms, 48 k-points): 1.7 min on 16 vCPUs (AMD EPYC)."]}}